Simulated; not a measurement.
{"formula": "Ba3SrO4", "space_group": "Pm-3m", "property": "refractive index and optical absorption", "method": {"name": "r²SCAN by independent particles, moved to HSE06's gap, without excitons, local fields, phonons or spin–orbit coupling", "program": "dft", "known_error": "In our tests on 54 crystals with direct gaps over 1.2 eV, it missed the refractive index measured below the gap by 3% on average, while Abbe numbers were about a quarter too high, and absorption near the edge was often only half the measured."}, "notes": ["The onsets share the error of HSE06's gap. In our tests on 150 semiconductors to which it gave 1 to 4 eV, HSE06 missed the measured gap by 0.3 eV on average, and was up to about 1 eV too narrow in ionic ones.", "The remaining notes are on the crystal's structure and ground state.", "The gap in r²SCAN is typically 20 to 30% too narrow, by our tests."], "caution": "Some of these results are doubtful; see the notes after them.", "values": {"refractive_index_at_long_wavelengths": 1.9, "electronic_permittivity": 3.61, "refractive_index_at_589_nm": 1.94, "abbe_number": 29, "onset_of_direct_absorption_at_1_per_μm_eV": 3.73, "onset_above_band_gap_eV": 0.26, "onset_of_direct_absorption_at_10_per_μm_eV": 4.86, "direct_absorption_at_589_nm_per_μm": 0, "efficiency_of_an_ideal_solar_cell_0.5_μm_thick_by_direct_absorption_percent": 0.7}, "structure": {"cell": {"a": 5.462}, "sites": [["Ba", "3c", 0, 0.5, 0.5], ["Sr", "1a", 0, 0, 0], ["O", "1b", 0.5, 0.5, 0.5], ["O", "3d", 0.5, 0, 0]], "relaxed_in": "r²SCAN", "starting_structure": "a calculated one from the Materials Project"}, "ground_state": {"method": "r²SCAN", "program": "dft", "energy_above_hull_meV_per_atom": 36, "magnetic_order": "none"}, "notes_on_the_results": {"notes": ["Every transition is moved up by 0.96 eV, which makes the least direct gap 3.46 eV, as in HSE06. That is also its band gap.", "The transition across r²SCAN's least direct gap, at Γ, is weak: its Kane energy 2|p|²/m is 0.08 eV, as a mean over polarisations. Several states lie at each end, and the Kane energy is summed over those at one end. The first transition at that point whose mean Kane energy is 1 eV or more lies 0.25 eV higher.", "Up to 10 eV, the mean ε₂, smoothed, has peaks of 4.1 at 8.1 eV and 5.5 at 9.5 eV.", "Spin–orbit coupling, which is left out, narrows the least direct gap by 0.10 eV, and may move the onsets by as much.", "The remaining notes are on the crystal's structure and ground state.", "Another structure of this formula, one from Alexandria in space group Cmmm, lies 13 meV per atom below the crystal."]}, "run_times": {"this_property": ["HSE06 single point with band energies (8 atoms, 54 k-points, bands at 2 k-points): 10 s on 16 vCPUs (AMD EPYC).", "r²SCAN single point with independent-particle optics, 2 runs (8 atoms, 5×5×5 k-mesh): 5 s (1 k-point for the optics, 36 empty bands) and 52 s (52 empty bands) on 4 vCPUs (AMD EPYC).", "Together these used 6.5 vCPU-minutes."]}}